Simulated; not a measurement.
{"formula": "MgCdS2", "space_group": "R-3m", "property": "band gap", "method": {"name": "HSE06, without phonons or spin–orbit coupling, but for the values that name the coupling", "program": "dft", "known_error": "In our tests on 150 semiconductors to which it gave 1 to 4 eV, HSE06 missed the measured gap by 0.3 eV on average, and was up to about 1 eV too narrow in ionic ones."}, "notes": ["Coordinates of k are in the reciprocal axes of the conventional cell."], "caution": "The crystal's structure or ground state is in some doubt; see the notes after the results.", "structure": {"cell": {"a": 3.774, "c": 18.505}, "sites": [["Mg", "3a", 0, 0, 0], ["Cd", "3b", 0, 0, 0.5], ["S", "6c", 0, 0, 0.2541]], "relaxed_in": "r²SCAN", "starting_structure": "a calculated one from the Alexandria database"}, "values": {"band_gap_eV": 2.41, "gap_type": "indirect", "valence_top_at": "zone-boundary point k = (0, 0, 1.5)", "conduction_bottom_at": "zone-boundary point k = (0, 0.5, 1)", "least_direct_gap_eV": 2.62, "least_direct_gap_at": "zone-boundary point k = (0, 0.5, 1)", "band_gap_with_spin_orbit_eV": 2.39}, "ground_state": {"method": "r²SCAN", "program": "dft", "energy_above_hull_meV_per_atom": 60, "band_gap_eV": 1.96, "magnetic_order": "none"}, "notes_on_the_results": {"notes": ["The gap with spin–orbit coupling is HSE06's, less the 0.02 eV that the coupling takes from the gap in r²SCAN on this structure.", "The remaining notes are on the crystal's structure and ground state.", "Another structure of this formula, one built by analogy in space group P-4m2, lies 42 meV per atom below the crystal."]}, "run_times": {"this_property": ["HSE06 single point with band energies, 2 runs (4 atoms, 108 k-points, bands at 1 k-point): 6 s each on 16 vCPUs (AMD EPYC).", "r²SCAN+SOC single point with band energies (4 atoms, 108 k-points, with a search for the band edges over many further k-points): 11 s on 4 vCPUs (AMD EPYC).", "Together these used 3.9 vCPU-minutes.", "Of these, the runs added for a study of the band edges with spin–orbit coupling (methods run: r²SCAN+SOC) used 44 vCPU-seconds.", "A calculation may also rest on runs that weren't added for it."]}}